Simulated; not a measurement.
{"formula": "Ba3Pd2Al9", "space_group": "Immm", "property": "electric field gradients and quadrupole couplings", "method": {"name": "r²SCAN", "program": "our DFT code", "known_error": "In our tests on 74 crystals, 83 quadrupole couplings of various elements lay typically 10% from the measured ones, and within 25% four times in five, though small ones can be far off."}, "notes": ["The gradients are for atoms at rest. Vzz is the tensor's principal value of largest size. A coupling is the size of eQVzz/h, for the isotope's tabulated quadrupole moment Q (Stone, IAEA, INDC(NDS)-0833, 2021). A site's number counts its element's sites in the structure's order.", "The gradient at Pd is what is left of large parts that cancel. In our repeats of gradients over 0.3 × 10²¹ V/m² that passed our other checks, our DFT code's and VASP's sizes differed by over a quarter at 3 of 36 sites of Pd and 12 of 55 of Pt."], "caution": "Some of these results are doubtful; see the notes after them.", "values": {"sites": {"Ba1": {"Vzz_1e21_V_per_m2": 11.9, "asymmetry": 0.89, "isotope": "137Ba", "quadrupole_coupling_size_MHz": 67.8, "highest_NQR_line_MHz": 38.1}, "Ba2": {"Vzz_1e21_V_per_m2": 11.2, "asymmetry": 0.12, "isotope": "137Ba", "quadrupole_coupling_size_MHz": 63.9, "highest_NQR_line_MHz": 32.0}, "Pd": {"Vzz_1e21_V_per_m2": 3.92, "asymmetry": 0.1, "isotope": "105Pd", "quadrupole_coupling_size_MHz": 62.6, "highest_NQR_line_MHz": 18.7}, "Al1": {"Vzz_1e21_V_per_m2": -3.99, "asymmetry": 0.82, "Vzz_axis": "along c", "isotope": "27Al", "quadrupole_coupling_size_MHz": 14.1, "highest_NQR_line_MHz": 3.85}, "Al2": {"Vzz_1e21_V_per_m2": 1.81, "asymmetry": 0.99, "isotope": "27Al", "quadrupole_coupling_size_MHz": 6.41, "highest_NQR_line_MHz": 1.7}, "Al3": {"Vzz_1e21_V_per_m2": -2.56, "asymmetry": 0.24, "Vzz_axis": "towards a neighbouring Pd", "isotope": "27Al", "quadrupole_coupling_size_MHz": 9.07, "highest_NQR_line_MHz": 2.69}}}, "structure": {"cell": {"a": 4.387, "b": 11.87, "c": 12.816}, "sites": [["Ba", "2a", 0, 0, 0], ["Ba", "4i", 0, 0, 0.2935], ["Pd", "4h", 0, 0.2205, 0.5], ["Al", "2d", 0.5, 0, 0.5], ["Al", "8l", 0, 0.3007, 0.1064], ["Al", "8l", 0, 0.3046, 0.317]], "relaxed_in": "r²SCAN", "starting_structure": "a calculated one from the Alexandria database"}, "ground_state": {"method": "r²SCAN", "program": "our DFT code", "energy_above_hull_meV_per_atom": 70, "magnetic_order": "none"}, "notes_on_the_results": {"notes": ["By Löwdin's projections, Al1's p orbital along the axis of Vzz holds 0.83 electrons, and the two across it 0.61 each on average; Al2's p orbital along the axis of Vzz holds 0.71 electrons, and the two across it 0.78 each on average; Al3's p orbital along the axis of Vzz holds 0.79 electrons, and the two across it 0.68 each on average. These counts move charge from anions to cations, so they compare only between sites with like neighbours, and to about 0.03 electron. In our tests such counts followed large changes of a gradient, but not always those of about 10%.", "At Ba1, Ba2 and Pd, a coarser mesh of k-points may change the gradient by up to a quarter, or by 0.04 × 10²¹ V/m² where it is small.", "Where the asymmetry is near 1, Vzz's sign and axis say little."]}, "run_times": {"this_property": ["Our DFT code, r²SCAN single point with electric field gradients, 2 runs (14 atoms): 7 s (288 k-points) and 22 s (576 k-points) on 16 vCPUs.", "Our DFT code, r²SCAN single point (14 atoms, 288 k-points): 17 s on 16 vCPUs (Intel Xeon).", "Together these used 12 vCPU-minutes."]}}